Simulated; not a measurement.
{"formula": "PuPt2", "space_group": "Fd-3m", "property": "plasma frequency and Fermi velocity", "method": {"name": "r²SCAN", "program": "The DFT code and BoltzTraP2 26.3.1", "known_error": "In our tests on 28 metals, its plasma frequencies missed the measured ones by 13% in the median and were mostly too high, most of all in the magnets Fe and FeSn, at 1.7 and 2.6 times the measured."}, "notes": ["BoltzTraP2 interpolated the bands from 1963 irreducible k-points. The sums over the Fermi surface are at 300 K, without spin–orbit coupling, averaged over magnetic domains. The plasma frequency is Drude's, unscreened. All electrons are taken to have one mean free path λ, which isn't calculated. Correlations that make electrons heavier are left out.", "In reality an actinide's 5f bands are much changed by spin–orbit coupling and by correlation, which are left out, so these figures are only a rough guide wherever those bands reach the Fermi level.", "These are the figures of the magnetic order that is given, and can change much with that order.", "The remaining notes are on the crystal's structure and ground state.", "A partly filled 5f shell has several states in r²SCAN, and a calculation can end in one that is up to 0.1 eV per atom above the lowest, with another gap and another ranking of the magnetic orders. In our tests, r²SCAN's volumes for metals with moments on plutonium ran from 6% too small to 10% too large.", "The ground state's moments on plutonium are the spins alone, without the orbital moments that spin–orbit coupling brings. The real moments on plutonium, and their order, may be quite different, and in many such metals they vanish.", "DFT can miss strong correlation in the 5f bands of plutonium, so the real states at the Fermi level may be quite different.", "r²SCAN can give a metal moments that are too large, or that the real one lacks, and can choose the wrong order."], "caution": "The crystal's structure or ground state is in some doubt; see the notes after the results.", "structure": {"origin_choice": 2, "cell": {"a": 7.703}, "sites": [["Pu", "8a", 0.125, 0.125, 0.125], ["Pt", "16d", 0.5, 0.5, 0.5]], "relaxed_in": "r²SCAN", "starting_structure": "a measured one from the Crystallography Open Database"}, "values": {"plasma_frequency_eV": 3.33, "rms_fermi_velocity_1e5_m_per_s": 3.0, "resistivity_times_mean_free_path_1e-16_ohm_m2": 16.5, "spin_polarisation_of_current_percent": -21}, "ground_state": {"method": "r²SCAN", "program": "dft", "energy_above_hull_meV_per_atom": 0, "magnetic_order": "ferromagnetic", "kind_of_order_is_decided_in_this_method": false}, "notes_on_the_results": {"notes": ["The mean plasma frequency is 2.09 eV for the majority spin and 2.59 eV for the minority spin, which add in squares. In these sums the two spins have 0.68 and 0.21 states per eV and atom, with root-mean-square velocities of 2.16 and 4.78 × 10⁵ m/s. With one relaxation time, the current's spin polarisation is 21%, in favour of the minority spin.", "The remaining notes are on the crystal's structure and ground state.", "The magnetic order is undecided, since an order that lay near or below parallel spins in rougher runs has no final run on this structure.", "A distortion to a lower symmetry strains the crystal by up to 0.5% and shifts atoms by up to 0.03 Å, which is averaged out in the structure that is given."]}, "run_times": {"this_property": ["r²SCAN single point with band energies, 11 runs (6 atoms, 9×9×9 k-mesh, spin-polarised): from 52 s (bands at 125 k-points) to 88 s (bands at 491 k-points) on 16 vCPUs (AMD EPYC), summing to 12 min.", "BoltzTraP2, band interpolation and Boltzmann transport, 4 runs (6 atoms): from 10 s (15 bands, 125 irreducible k-points) to 29 s (16 bands, 1,963 irreducible k-points) on 4 vCPUs (AMD EPYC), summing to 66 s.", "Together these used 3.4 vCPU-hours."]}}